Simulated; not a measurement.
{"formula": "Ca5MgGa6", "space_group": "Immm", "property": "Bader charges", "method": {"name": "r²SCAN, with Bader's analysis of the density", "program": "our DFT code", "known_error": "In our tests on over 100 crystals, our DFT code's and VASP's mean charges of an element differed by 0.01 e in the median, and by about 0.3 e at most, in perchlorates, where our DFT code's match a calculation with all the electrons."}, "notes": ["Sites are numbered by element in the order of the structure's list, and are given only where an element's atoms differ by 0.05 e or more.", "A Bader charge is not an oxidation state: in a salt it's usually smaller, and in an alloy it also counts how the atoms share the space.", "Our own script averages the atoms' charges, and gives any maximum of the density on a bond between two like atoms of a non-metal or metalloid to those atoms.", "Electrons between the atoms, as in an electride, count as an atom's unless the density has a maximum there."], "structure": {"cell": {"a": 5.201, "b": 6.971, "c": 15.335}, "sites": [["Ca", "2a", 0, 0, 0], ["Ca", "4i", 0, 0, 0.3155], ["Ca", "4j", 0.5, 0, 0.1581], ["Mg", "2d", 0.5, 0, 0.5], ["Ga", "4h", 0, 0.2014, 0.5], ["Ga", "8l", 0, 0.2917, 0.1554]], "relaxed_in": "r²SCAN", "starting_structure": "a calculated one from the Alexandria database"}, "values": {"mean_charges_e": {"Ca": 1.3, "Mg": 1.5, "Ga": -1.33}, "charges_of_unlike_sites_e": {"Ga1": -1.14, "Ga2": -1.42}, "mean_basin_volumes_Å3": {"Ca": 14.9, "Mg": 7.0, "Ga": 32.7}}, "ground_state": {"method": "r²SCAN", "program": "our DFT code", "energy_above_hull_meV_per_atom": 78, "magnetic_order": "none"}, "run_times": {"this_property": ["Our DFT code, r²SCAN single point with Bader charges (12 atoms, 320 k-points): 17 s on 16 vCPUs (AMD EPYC)."]}}